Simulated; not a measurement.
{"formula": "Bi4Te3Se3", "space_group": "Cm", "property": "Pockels effect", "method": {"name": "r²SCAN perturbation theory for χ⁽²⁾, the Raman tensors and the Born charges, and r²SCAN+rVV10 finite displacements for the vibrations at Γ, in a clamped cell at 0 K and at low optical frequency", "program": "The DFT code, with our own scripts for combining those by Veithen, Gonze and Ghosez's formula", "known_error": "The error of these figures isn't known, since our tests against measurement counted no such run."}, "notes": ["If spin–orbit coupling, which this response leaves out, makes the real gap narrower than r²SCAN's is without it, the electrons' response is probably larger, and if it closes or inverts the gap these values don't hold.", "Where a cation has a lone pair, as Pb, Bi and Sn can, r²SCAN can greatly overstate the polar distortion, as it did in PbTiO₃ and Sn₂P₂S₆.", "The remaining notes are on the crystal's structure and ground state.", "The ground state's two gaps alone don't show whether spin–orbit coupling has inverted the bands.", "Without spin–orbit coupling, the gap in r²SCAN+rVV10 of a compound of Pb, Bi or Po can be far wider than the real one, as it is in PbTe and Bi₂Te₃.", "With spin–orbit coupling a gap in r²SCAN+rVV10 is usually too narrow, unless the bands are inverted, so it needn't be nearer the real one than the gap without."], "caution": "Some of these results are doubtful; see the notes after them.", "structure": {"cell": {"a": 20.549, "b": 4.264, "c": 7.378, "beta": 96.98}, "sites": [["Bi", "2a", 0, 0, 0], ["Bi", "2a", 0.1828, 0, 0.3901], ["Bi", "2a", 0.4979, 0, 0.4997], ["Bi", "2a", 0.6821, 0, 0.8997], ["Te", "2a", 0.4124, 0, 0.8071], ["Te", "2a", 0.7687, 0, 0.5904], ["Te", "2a", 0.9117, 0, 0.3011], ["Se", "2a", 0.092, 0, 0.6976], ["Se", "2a", 0.2568, 0, 0.0873], ["Se", "2a", 0.5904, 0, 0.1982]], "relaxed_in": "r²SCAN+rVV10", "starting_structure": "a calculated one from the Alexandria database"}, "values": {"largest_r_pm_per_V": null, "largest_n3r_pm_per_V": null, "largest_n3r_over_the_permittivity_along_the_field_pm_per_V": null}, "ground_state": {"method": "r²SCAN+rVV10", "program": "dft", "energy_above_hull_meV_per_atom": 1, "magnetic_order": "none"}, "notes_on_the_results": {"notes": ["This run failed a check, so its figures are only in these notes, as calculated, and aren't given as values. In r²SCAN+rVV10 the least direct gap is only 0.48 eV, under our limit of 0.7 eV, below which a response of third order depends strongly on the gap, and may not be converged.", "The electrons' response keeps r²SCAN's own gap, which is about 0.5 eV on its k-mesh, though a mesh can miss the band edges. The cell is clamped, as above its acoustic resonances, so the part that a piezoelectric strain adds is left out.", "r in pm/V, with its electrons' and its ions' parts in brackets, and x along a, y along b and z normal to both: r₁₁ = +2.91 (+1.23, +1.67), r₅₃ = +2.02 (+1.69, +0.34), r₆₂ = +1.98 (+1.45, +0.53), r₄₂ = +0.99 (+1.78, −0.79), r₃₁ = +0.86 (+1.14, −0.28), r₂₁ = +0.78 (+0.86, −0.08), and the other independent entries are smaller.", "The largest coefficient for any polarisation of the light and direction of the field is 3.17 pm/V, for light polarised at θ = 58° from z and φ = 180° from x, and a field at θ = 47° from z and φ = 180° from x. The clamped permittivity along that field is 54.7.", "Of that coefficient, taken as positive, the electrons give +2.33 pm/V and the ions +0.85. The ions' largest parts come from the vibrations at 74 cm⁻¹ (+1.27 pm/V, with its kinetic energy 41% on Bi, 31% on Se and 28% on Te), 65 cm⁻¹ (+0.97 pm/V, with 58% on Bi and 37% on Te) and 79 cm⁻¹ (−0.85 pm/V, with 46% on Bi, 37% on Te and 18% on Se).", "The electrons' refractive index n at low frequency is 3.731 for light polarised at θ = 83° from z and φ = 0° from x; 4.639 along c; 4.658 along b (x lies along a, and z is normal to a and b). A field E changes the refractive index n by −n³rE/2.", "The product n³r reaches 235 pm/V, for light polarised at θ = 38° from z and φ = 180° from x, and a field at θ = 34° from z and φ = 180° from x. There n is 4.341 and r is 2.87 pm/V, of which the electrons give +2.73 pm/V and the ions +0.13. The ions' largest parts come from the vibrations at 90 cm⁻¹ (−0.78 pm/V, with its kinetic energy 59% on Se and 32% on Te) and 79 cm⁻¹ (−0.52 pm/V, with 46% on Bi, 37% on Te and 18% on Se).", "The ratio of n³r to the clamped permittivity along the field reaches 8.37 pm/V, for light polarised at θ = 81° from z and φ = 0° from x, and a field at θ = 83° from z and φ = 0° from x. There n is 3.732, the clamped permittivity is 17.9, and r is 2.88 pm/V, of which the electrons give +1.21 pm/V and the ions +1.67. The ions' largest parts come from the vibrations at 151 cm⁻¹ (−1.18 pm/V, with its kinetic energy 42% on Te, 40% on Bi and 18% on Se) and 65 cm⁻¹ (+1.04 pm/V, with 58% on Bi and 37% on Te)."]}, "run_times": {"this_property": ["r²SCAN DFPT Raman tensors and χ⁽²⁾ with their ground state (10 atoms, 36 k-points, 600-point k-mesh for the density and further k-points of its own for the field's response): 67 min on 16 vCPUs (Intel Xeon).", "r²SCAN+rVV10 finite-difference Γ-point phonons with their ground state (10 atoms, 135 k-points): 4.3 min on 16 vCPUs (AMD EPYC).", "r²SCAN DFPT permittivity and Born charges with their ground state (10 atoms, 135 k-points, further k-points of its own for the field's response): 2.7 min on 16 vCPUs (AMD EPYC).", "Together these used 20 vCPU-hours."]}}